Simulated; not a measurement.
{"material": "amorphous Al₂Hf₂O₇ on monolayer MoTe₂", "family": "amorphous insulators on monolayer channels", "design": {"channel": "MoTe2", "host": "Al", "guest": "Hf", "share": 0.5, "nitrogen": 0}, "what": "one periodic stack of amorphous Al₂Hf₂O₇ and monolayer MoTe₂, with two interfaces", "formula": "Al28Hf28Mo12H8O102Te24", "method": "A stack is periodic, with one perfect trigonal prismatic sheet of 12 formula units between the two faces of a film of the insulator. The film was melted and quenched alone by the learned potential PET-MAD, with every mass set to 25 u, and four hydrogens on each face, which extra anions balance (two H₂O in an oxide). Restraints kept it within 21 Å, the anions apart, and each hydrogen on an anion near its face. That potential, with D3's dispersion, laid the sheet on the film and set the stack's height. Then r²SCAN+rVV10 relaxed its atoms for up to about eight steps at Γ, and r²SCAN at one other k-point lined up the sheet and the film's middle by the potentials at their atoms. The insulator's edges are medians over 6 cells of the glass alone, which PET-MAD quenched and r²SCAN relaxed. They are from PBE0 with 1/ε∞ of exact exchange, in one snapshot of PET-MAD's zero-point and 300 K vibrations. The sheet is cut from the 2H crystal, as r²SCAN+rVV10 relaxes that. Its edges are the free sheet's in HSE06, each moved as spin–orbit coupling moves r²SCAN's. The code is our DFT code, but for the crystal, the spin–orbit shifts and the glass's ε∞, which are VASP's.", "check_against_measurements": {"summary": "This method failed its check, against 20 barriers for holes by photoemission on MoS₂ and WS₂ of one or more layers. A change of insulator was 1.31 eV off (root mean square), where 0.5 was allowed and predicting no change gives 1.28. The values were 1.0 eV off, and the worst, one each of TiO₂ and ZnO, 2.5 eV. Three changes of channel on silica were 0.95 eV off, against 0.57. Six conduction edges by internal photoemission were from 0.4 eV too low to 1.4 eV too high. These figures are from before hydrogen was tethered to the anions in the melt. The channel's gap, which the barrier for electrons subtracts, is unchecked, as are the density, the permittivity and the bonds.", "properties": {}}, "caveats": ["The barriers rest on the dipoles of the film's faces, which the potential and the assumed amount of hydrogen set, and the standard errors leave that out. The potential feels no long-range field, and nothing keeps a film unpolarised. So a stack's barriers are for the film's middle, between faces whose own can differ by 2 eV. An insulator that is grown on a sheet may meet it quite differently, and its screening of the sheet's gap isn't included.", "A stack has a gap if r²SCAN gives it over 0.3 eV at its one k-point. The others are averaged in, and the mean is unsound if they are the majority.", "By our own rule, a cell is partly crystallised if its cations' strongest Bragg peak is over half a perfect crystal's. Glassy ones have 0.15 to 0.4 of it, and some lie between.", "The hybrid's gaps of these glasses can miss those of real films by about 2 eV either way. Silica's is 9.9 eV against a measured 8.9 (Afanas'ev and Stesmans, 2000).", "The quick quench leaves defects in some films, such as molecules of water, or silicon with under four anions."], "this_stack": {"electron_barrier_ev": 1.828, "hole_barrier_ev": 3.441, "r2scan_gap_at_one_k_point_ev": 1.526}, "mean_of_all_stacks": {"electron_barrier_ev": 1.76, "hole_barrier_ev": 3.509, "percent_with_a_gap": 100.0}, "partly_crystallised": false, "strongest_bragg_peak_of_the_cations": 0.203, "closest_pair_across_without_hydrogen": {"atoms": "Te–O", "angstrom": 3.06}, "hydrogens_on_no_anion": 0, "oxygens_with_two_or_more_hydrogens": 0, "quench_ps": 14.1, "structure_from_learned_potential": {"lattice_angstrom": [[12.271, 0.0, 0.0], [-6.135, 10.627, 0.0], [0.0, 0.0, 25.185]], "sites_fractional": [["Mo", 0.158, 0.6414, 0.0643], ["Te", 0.8269, 0.3099, 0.992], ["Te", 0.8252, 0.3084, 0.1346], ["Mo", 0.3232, 0.9737, 0.0632], ["Te", 0.9918, 0.6417, 0.9926], ["Te", 0.9916, 0.6422, 0.1354], ["Mo", 0.1592, 0.1426, 0.0638], ["Te", 0.8248, 0.8079, 0.9927], ["Te", 0.8257, 0.8094, 0.1356], ["Mo", 0.3253, 0.4747, 0.0641], ["Te", 0.9931, 0.1428, 0.9924], ["Te", 0.9924, 0.1425, 0.1354], ["Mo", 0.4907, 0.8073, 0.0634], ["Te", 0.1596, 0.4757, 0.9922], ["Te", 0.1589, 0.4754, 0.1355], ["Mo", 0.492, 0.3093, 0.0633], ["Te", 0.1575, 0.9752, 0.992], ["Te", 0.1587, 0.9754, 0.1351], ["Mo", 0.6589, 0.6418, 0.0645], ["Te", 0.3253, 0.3091, 0.9921], ["Te", 0.3263, 0.3088, 0.1353], ["Mo", 0.8272, 0.976, 0.0639], ["Te", 0.4922, 0.639, 0.9933], ["Te", 0.4917, 0.6421, 0.1354], ["Mo", 0.6598, 0.1424, 0.0626], ["Te", 0.3225, 0.807, 0.9931], ["Te", 0.3254, 0.8086, 0.1351], ["Mo", 0.8251, 0.4753, 0.0637], ["Te", 0.4915, 0.1416, 0.992], ["Te", 0.4914, 0.1395, 0.1326], ["Mo", 0.9919, 0.8089, 0.064], ["Te", 0.6586, 0.4757, 0.9925], ["Te", 0.6586, 0.4746, 0.1354], ["Mo", 0.9929, 0.3092, 0.0637], ["Te", 0.6604, 0.9754, 0.9928], ["Te", 0.6584, 0.974, 0.1339], ["O", 0.6034, 0.6657, 0.3625], ["O", 0.0066, 0.8601, 0.8317], ["Hf", 0.1602, 0.6352, 0.5281], ["O", 0.5442, 0.922, 0.7922], ["O", 0.9627, 0.9879, 0.3194], ["O", 0.7781, 0.0114, 0.2576], ["Hf", 0.127, 0.96, 0.4798], ["Hf", 0.3958, 0.7881, 0.8309], ["O", 0.1034, 0.185, 0.3675], ["O", 0.4322, 0.6602, 0.7943], ["Hf", 0.6951, 0.0521, 0.3141], ["Hf", 0.9463, 0.2916, 0.7382], ["Al", 0.0355, 0.4584, 0.6496], ["O", 0.9024, 0.4481, 0.6211], ["O", 0.0737, 0.1679, 0.8309], ["Hf", 0.6152, 0.4726, 0.5293], ["Al", 0.8659, 0.2773, 0.4107], ["O", 0.3973, 0.6243, 0.6172], ["O", 0.8767, 0.6556, 0.3826], ["O", 0.5067, 0.925, 0.2983], ["O", 0.6419, 0.3806, 0.7688], ["O", 0.4813, 0.3834, 0.5859], ["O", 0.5414, 0.8523, 0.5674], ["O", 0.0334, 0.6659, 0.5708], ["Al", 0.9484, 0.7443, 0.7751], ["O", 0.2577, 0.3597, 0.5432], ["Hf", 0.6844, 0.8034, 0.554], ["O", 0.1416, 0.3329, 0.7491], ["O", 0.9994, 0.2956, 0.6597], ["O", 0.8462, 0.7956, 0.5321], ["O", 0.3447, 0.0649, 0.5917], ["Al", 0.657, 0.2842, 0.7257], ["O", 0.5703, 0.0637, 0.5267], ["Al", 0.4059, 0.2376, 0.4773], ["Al", 0.336, 0.4757, 0.4846], ["Al", 0.6543, 0.2254, 0.5064], ["O", 0.6967, 0.9385, 0.3753], ["O", 0.4467, 0.7983, 0.7014], ["O", 0.464, 0.7807, 0.8994], ["O", 0.3038, 0.8267, 0.5495], ["O", 0.632, 0.5003, 0.671], ["Hf", 0.9151, 0.0566, 0.391], ["O", 0.3618, 0.378, 0.3631], ["Hf", 0.0552, 0.575, 0.7886], ["Al", 0.1847, 0.845, 0.6982], ["Hf", 0.9256, 0.1341, 0.6135], ["O", 0.4378, 0.3955, 0.4717], ["Hf", 0.5238, 0.5506, 0.632], ["O", 0.0858, 0.8659, 0.3082], ["O", 0.5704, 0.6037, 0.5492], ["Hf", 0.4413, 0.3249, 0.3033], ["O", 0.0167, 0.043, 0.4649], ["O", 0.5782, 0.3731, 0.3639], ["O", 0.8627, 0.8635, 0.3983], ["O", 0.2043, 0.3723, 0.4434], ["Al", 0.2036, 0.8141, 0.3034], ["O", 0.1433, 0.1254, 0.7238], ["O", 0.7639, 0.154, 0.6197], ["Al", 0.0665, 0.0135, 0.6717], ["Al", 0.3281, 0.0318, 0.3962], ["O", 0.9267, 0.6086, 0.8123], ["O", 0.2662, 0.4349, 0.8507], ["O", 0.5039, 0.24, 0.2498], ["O", 0.0094, 0.3819, 0.8116], ["O", 0.91, 0.9902, 0.6614], ["O", 0.3512, 0.1201, 0.3289], ["O", 0.9423, 0.2043, 0.4446], ["Al", 0.2681, 0.4868, 0.5874], ["O", 0.3266, 0.9727, 0.7217], ["Hf", 0.8239, 0.738, 0.4549], ["O", 0.1727, 0.4448, 0.3347], ["O", 0.0002, 0.2352, 0.5504], ["O", 0.6758, 0.8554, 0.7254], ["Hf", 0.9009, 0.7937, 0.3305], ["Al", 0.5979, 0.2488, 0.3912], ["Al", 0.6418, 0.0198, 0.5836], ["O", 0.3587, 0.2166, 0.6695], ["O", 0.6437, 0.132, 0.2472], ["O", 0.5638, 0.5537, 0.8297], ["O", 0.5164, 0.5984, 0.7096], ["Al", 0.3148, 0.786, 0.4072], ["O", 0.2484, 0.2195, 0.2733], ["O", 0.7977, 0.5687, 0.5507], ["Al", 0.891, 0.4951, 0.555], ["O", 0.1184, 0.1375, 0.6174], ["Hf", 0.1505, 0.0654, 0.3262], ["O", 0.4481, 0.1746, 0.4237], ["O", 0.5314, 0.994, 0.6421], ["O", 0.2485, 0.805, 0.6432], ["Hf", 0.2997, 0.2335, 0.5928], ["O", 0.8042, 0.1162, 0.7458], ["Hf", 0.0001, 0.6052, 0.4168], ["Al", 0.2057, 0.5946, 0.33], ["O", 0.6785, 0.5569, 0.4542], ["O", 0.8997, 0.7606, 0.6378], ["O", 0.3097, 0.8963, 0.3627], ["Hf", 0.5296, 0.5007, 0.4026], ["O", 0.4041, 0.4003, 0.7659], ["O", 0.67, 0.7421, 0.6296], ["O", 0.9841, 0.5182, 0.4952], ["O", 0.1778, 0.0187, 0.3999], ["O", 0.9314, 0.4333, 0.3935], ["O", 0.8052, 0.3157, 0.7066], ["O", 0.4464, 0.5921, 0.4394], ["O", 0.4526, 0.8551, 0.4483], ["O", 0.8485, 0.1749, 0.3564], ["Al", 0.5188, 0.728, 0.7351], ["O", 0.051, 0.4964, 0.7167], ["O", 0.2607, 0.7028, 0.2755], ["Hf", 0.091, 0.2235, 0.4917], ["Hf", 0.6297, 0.9943, 0.7267], ["O", 0.7761, 0.9921, 0.5687], ["O", 0.5422, 0.128, 0.7459], ["O", 0.3761, 0.9537, 0.8378], ["O", 0.2972, 0.9304, 0.2552], ["Al", 0.7642, 0.2979, 0.6291], ["Al", 0.1267, 0.33, 0.8211], ["Al", 0.6065, 0.6532, 0.2888], ["Al", 0.9369, 0.742, 0.5731], ["Hf", 0.4359, 0.1026, 0.6612], ["Al", 0.4189, 0.9328, 0.502], ["O", 0.3068, 0.9644, 0.4661], ["O", 0.7692, 0.7285, 0.2784], ["Hf", 0.4568, 0.0604, 0.2817], ["Hf", 0.6179, 0.5174, 0.7484], ["O", 0.0818, 0.7388, 0.7431], ["O", 0.7598, 0.3259, 0.5531], ["O", 0.3064, 0.396, 0.6408], ["O", 0.5124, 0.7087, 0.2661], ["O", 0.9859, 0.8983, 0.7371], ["Hf", 0.1034, 0.0435, 0.796], ["Hf", 0.2724, 0.3078, 0.7126], ["O", 0.2831, 0.5674, 0.521], ["Al", 0.2058, 0.3513, 0.3737], ["Hf", 0.5606, 0.7786, 0.4135], ["O", 0.1493, 0.526, 0.6004], ["O", 0.5905, 0.1416, 0.3446], ["O", 0.533, 0.491, 0.2758], ["Hf", 0.4044, 0.7904, 0.6257], ["O", 0.7116, 0.2497, 0.4385], ["O", 0.7858, 0.6836, 0.7509], ["Al", 0.3899, 0.0516, 0.7819], ["O", 0.6091, 0.2544, 0.655], ["O", 0.6781, 0.7958, 0.4701], ["Al", 0.2157, 0.8989, 0.5945], ["Al", 0.4023, 0.5065, 0.8151], ["O", 0.1176, 0.6677, 0.3502], ["O", 0.1876, 0.6895, 0.449], ["O", 0.3672, 0.7059, 0.3621], ["Al", 0.4228, 0.7641, 0.2913], ["O", 0.0063, 0.7759, 0.4615], ["Hf", 0.8091, 0.8063, 0.6879], ["O", 0.5503, 0.2843, 0.5087], ["O", 0.1464, 0.9325, 0.6544], ["O", 0.0957, 0.894, 0.5537], ["O", 0.2558, 0.1576, 0.5083], ["O", 0.2127, 0.6814, 0.8263], ["O", 0.2795, 0.0911, 0.8052], ["H", 0.5839, 0.2825, 0.232], ["H", 0.8187, 0.962, 0.2606], ["H", 0.2066, 0.2586, 0.256], ["H", 0.658, 0.0949, 0.216], ["H", 0.5482, 0.8453, 0.9084], ["H", 0.6169, 0.6276, 0.8502], ["H", 0.0119, 0.8262, 0.8654], ["H", 0.3062, 0.9467, 0.8581]]}, "structure_after_r2scan": {"lattice_angstrom": [[12.271, 0.0, 0.0], [-6.135, 10.627, 0.0], [0.0, 0.0, 25.185]], "sites_fractional": [["Mo", 0.1466, 0.5971, 0.0644], ["Te", 0.8154, 0.265, 0.992], ["Te", 0.8177, 0.267, 0.1347], ["Mo", 0.312, 0.9288, 0.0637], ["Te", 0.9818, 0.598, 0.9919], ["Te", 0.9807, 0.5982, 0.1356], ["Mo", 0.1484, 0.0986, 0.0631], ["Te", 0.8142, 0.7649, 0.9924], ["Te", 0.8148, 0.764, 0.1359], ["Mo", 0.3154, 0.4313, 0.0629], ["Te", 0.9816, 0.0976, 0.9919], ["Te", 0.9839, 0.0991, 0.1359], ["Mo", 0.4793, 0.763, 0.0636], ["Te", 0.1476, 0.4314, 0.992], ["Te", 0.149, 0.4305, 0.1351], ["Mo", 0.4805, 0.2639, 0.0632], ["Te", 0.147, 0.9304, 0.9919], ["Te", 0.1464, 0.931, 0.1351], ["Mo", 0.6476, 0.5986, 0.0638], ["Te", 0.3151, 0.2648, 0.9911], ["Te", 0.3152, 0.2653, 0.1343], ["Mo", 0.818, 0.932, 0.0648], ["Te", 0.4815, 0.598, 0.9918], ["Te", 0.4802, 0.5972, 0.1352], ["Mo", 0.6491, 0.0998, 0.0642], ["Te", 0.3112, 0.7623, 0.993], ["Te", 0.314, 0.7639, 0.1358], ["Mo", 0.8158, 0.4321, 0.0633], ["Te", 0.4807, 0.0963, 0.9924], ["Te", 0.4781, 0.095, 0.1339], ["Mo", 0.9802, 0.7637, 0.0636], ["Te", 0.6481, 0.4318, 0.9921], ["Te", 0.6484, 0.4312, 0.1343], ["Mo", 0.982, 0.2638, 0.0635], ["Te", 0.6511, 0.933, 0.9951], ["Te", 0.6474, 0.9299, 0.1352], ["O", 0.6027, 0.6703, 0.3631], ["O", 0.0084, 0.87, 0.8318], ["Hf", 0.1646, 0.6468, 0.5283], ["O", 0.5389, 0.9263, 0.7898], ["O", 0.9599, 0.9911, 0.3212], ["O", 0.7843, 0.0226, 0.26], ["Hf", 0.128, 0.9677, 0.4785], ["Hf", 0.3989, 0.7953, 0.8325], ["O", 0.1019, 0.19, 0.3675], ["O", 0.4309, 0.6681, 0.7923], ["Hf", 0.6941, 0.0587, 0.3148], ["Hf", 0.9466, 0.3043, 0.7373], ["Al", 0.0393, 0.4723, 0.6491], ["O", 0.9071, 0.4593, 0.6182], ["O", 0.0764, 0.1787, 0.8295], ["Hf", 0.6237, 0.474, 0.5306], ["Al", 0.8656, 0.2826, 0.4118], ["O", 0.4057, 0.6358, 0.6143], ["O", 0.8775, 0.6608, 0.385], ["O", 0.5064, 0.9317, 0.2989], ["O", 0.6419, 0.39, 0.7692], ["O", 0.4858, 0.3928, 0.5864], ["O", 0.5451, 0.8652, 0.5653], ["O", 0.0409, 0.6829, 0.5716], ["Al", 0.9517, 0.7554, 0.7755], ["O", 0.2608, 0.3699, 0.5433], ["Hf", 0.6875, 0.8136, 0.5542], ["O", 0.1415, 0.3427, 0.7474], ["O", 0.0008, 0.3093, 0.6591], ["O", 0.8549, 0.8195, 0.532], ["O", 0.3502, 0.0765, 0.5916], ["Al", 0.6578, 0.2938, 0.7262], ["O", 0.5745, 0.0762, 0.5263], ["Al", 0.401, 0.2446, 0.4751], ["Al", 0.3359, 0.4825, 0.4839], ["Al", 0.6523, 0.2377, 0.5068], ["O", 0.6984, 0.9434, 0.3757], ["O", 0.4512, 0.8057, 0.6986], ["O", 0.4734, 0.7785, 0.8976], ["O", 0.3087, 0.8383, 0.5492], ["O", 0.6411, 0.5129, 0.6707], ["Hf", 0.9122, 0.0587, 0.392], ["O", 0.361, 0.3801, 0.3641], ["Hf", 0.0577, 0.5863, 0.7889], ["Al", 0.1883, 0.8556, 0.6986], ["Hf", 0.9279, 0.1471, 0.6145], ["O", 0.4364, 0.4033, 0.4719], ["Hf", 0.5313, 0.5617, 0.6315], ["O", 0.0859, 0.872, 0.3095], ["O", 0.5876, 0.613, 0.5505], ["Hf", 0.4411, 0.3313, 0.3023], ["O", 0.0172, 0.0499, 0.4641], ["O", 0.5795, 0.381, 0.363], ["O", 0.862, 0.866, 0.4006], ["O", 0.2038, 0.3788, 0.443], ["Al", 0.2039, 0.8201, 0.3039], ["O", 0.1504, 0.1364, 0.7253], ["O", 0.7692, 0.1786, 0.612], ["Al", 0.0714, 0.0261, 0.6731], ["Al", 0.3291, 0.0398, 0.3945], ["O", 0.9286, 0.6187, 0.8124], ["O", 0.2675, 0.4449, 0.8491], ["O", 0.5024, 0.2471, 0.2481], ["O", 0.0095, 0.3917, 0.8105], ["O", 0.9154, 0.0053, 0.6633], ["O", 0.3494, 0.124, 0.3274], ["O", 0.9411, 0.2094, 0.446], ["Al", 0.2726, 0.4976, 0.587], ["O", 0.3302, 0.98, 0.7239], ["Hf", 0.822, 0.7408, 0.4578], ["O", 0.1748, 0.4512, 0.3349], ["O", 0.0055, 0.2423, 0.5509], ["O", 0.6789, 0.866, 0.7259], ["Hf", 0.9009, 0.798, 0.3324], ["Al", 0.5974, 0.2564, 0.3904], ["Al", 0.646, 0.033, 0.583], ["O", 0.3622, 0.2273, 0.6701], ["O", 0.6462, 0.1382, 0.2473], ["O", 0.5665, 0.5662, 0.8284], ["O", 0.5227, 0.6097, 0.709], ["Al", 0.3174, 0.7944, 0.4076], ["O", 0.2472, 0.2271, 0.2736], ["O", 0.8113, 0.5974, 0.546], ["Al", 0.898, 0.5183, 0.555], ["O", 0.1246, 0.1517, 0.6196], ["Hf", 0.1496, 0.0717, 0.3255], ["O", 0.4458, 0.1845, 0.4212], ["O", 0.5395, 0.0046, 0.6425], ["O", 0.2556, 0.8195, 0.6434], ["Hf", 0.3036, 0.2442, 0.5924], ["O", 0.8017, 0.1286, 0.7399], ["Hf", 0.0018, 0.6122, 0.4173], ["Al", 0.2055, 0.6003, 0.3302], ["O", 0.6771, 0.558, 0.455], ["O", 0.9049, 0.7778, 0.6371], ["O", 0.3085, 0.9017, 0.3632], ["Hf", 0.5294, 0.505, 0.4028], ["O", 0.4062, 0.4111, 0.7646], ["O", 0.6734, 0.756, 0.6301], ["O", 0.9884, 0.5291, 0.4967], ["O", 0.1794, 0.0278, 0.3994], ["O", 0.9336, 0.4395, 0.3957], ["O", 0.8077, 0.3334, 0.705], ["O", 0.447, 0.599, 0.4395], ["O", 0.4555, 0.8643, 0.4484], ["O", 0.8462, 0.1797, 0.3582], ["Al", 0.5216, 0.7375, 0.7348], ["O", 0.0524, 0.509, 0.7161], ["O", 0.261, 0.7088, 0.2764], ["Hf", 0.0927, 0.23, 0.491], ["Hf", 0.6258, 1.0, 0.7247], ["O", 0.778, 0.0019, 0.5727], ["O", 0.5443, 0.1374, 0.7462], ["O", 0.3838, 0.9643, 0.841], ["O", 0.2971, 0.9346, 0.2551], ["Al", 0.7642, 0.3158, 0.6294], ["Al", 0.1277, 0.3405, 0.8198], ["Al", 0.6074, 0.66, 0.2895], ["Al", 0.9445, 0.7623, 0.5722], ["Hf", 0.4344, 0.1114, 0.6628], ["Al", 0.4232, 0.9442, 0.5015], ["O", 0.3096, 0.9742, 0.4656], ["O", 0.77, 0.7299, 0.2807], ["Hf", 0.4576, 0.0671, 0.2788], ["Hf", 0.6229, 0.5295, 0.7482], ["O", 0.0834, 0.7484, 0.7426], ["O", 0.7454, 0.3585, 0.5522], ["O", 0.3117, 0.4084, 0.6405], ["O", 0.5159, 0.7184, 0.267], ["O", 0.9912, 0.9103, 0.7372], ["Hf", 0.108, 0.0538, 0.7971], ["Hf", 0.2742, 0.3188, 0.7118], ["O", 0.2848, 0.5763, 0.5203], ["Al", 0.2059, 0.3557, 0.3734], ["Hf", 0.5606, 0.7836, 0.4136], ["O", 0.1572, 0.5416, 0.6016], ["O", 0.5875, 0.1474, 0.3443], ["O", 0.5301, 0.4976, 0.2767], ["Hf", 0.4084, 0.8, 0.6235], ["O", 0.7107, 0.2587, 0.4392], ["O", 0.7908, 0.6957, 0.7505], ["Al", 0.3942, 0.0587, 0.7843], ["O", 0.6079, 0.2628, 0.6558], ["O", 0.6761, 0.7994, 0.4708], ["Al", 0.22, 0.9112, 0.5947], ["Al", 0.4045, 0.5167, 0.8143], ["O", 0.1165, 0.6725, 0.3506], ["O", 0.19, 0.6988, 0.4493], ["O", 0.3684, 0.7133, 0.3627], ["Al", 0.4231, 0.7711, 0.2911], ["O", 0.008, 0.7834, 0.4632], ["Hf", 0.8132, 0.8203, 0.6882], ["O", 0.5397, 0.2842, 0.508], ["O", 0.1546, 0.9477, 0.6552], ["O", 0.102, 0.9099, 0.554], ["O", 0.2529, 0.1663, 0.5076], ["O", 0.2156, 0.6916, 0.8261], ["O", 0.2835, 0.0988, 0.8067], ["H", 0.5782, 0.2926, 0.2272], ["H", 0.8434, 0.9941, 0.2665], ["H", 0.2074, 0.2675, 0.2555], ["H", 0.6659, 0.1051, 0.2162], ["H", 0.5605, 0.835, 0.9065], ["H", 0.6189, 0.6354, 0.8513], ["H", 0.0136, 0.8387, 0.8662], ["H", 0.3202, 0.963, 0.8641]]}, "definitions": "The barrier for holes is the channel's valence edge less the insulator's, and that for electrons is the insulator's conduction edge less the channel's. By our own rule, the glass's valence edge passes over one filled level for every 20 anions, which in oxides usually puts it 0.2 to 0.7 eV under the highest, and with nitrogen can put it further. Its conduction edge passes over up to as many empty levels that are spread over fewer than ten atoms.", "run_times": ["r²SCAN and HSE06 on the channel in our DFT code, 2 runs (3 to 12 atoms): 17 to 235 s each on 16 vCPUs (AMD EPYC, Intel Xeon).", "melt, quench and vibrations of the glass with PET-MAD, 6 runs (110 atoms): 1,183 to 3,055 s each on 4 vCPUs (AMD EPYC, Intel Xeon).", "r²SCAN relaxation of the glass in our DFT code, 6 runs (110 atoms): 103 to 421 s each on 16 vCPUs (AMD EPYC, Intel Xeon).", "levels of the glass in our DFT code, once with HSE06 and twice with dielectric-dependent PBE0, 6 runs (110 atoms): 289 to 497 s each on 16 vCPUs (AMD EPYC).", "melt and quench of the film with PET-MAD, 16 runs (166 atoms): 999 to 2,696 s each on 4 vCPUs (AMD EPYC, Intel Xeon).", "relaxation of the sheet on the film with PET-MAD and D3, 16 runs (202 atoms): 389 to 1,817 s each on 4 vCPUs (AMD EPYC, Intel Xeon).", "r²SCAN+rVV10 relaxation of the stack in our DFT code, 16 runs (202 atoms): 135 to 577 s each on 16 vCPUs (AMD EPYC, Intel Xeon)."]}